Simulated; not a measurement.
{"formula": "Zn2SeS", "space_group": "P3m1", "property": "electric field gradients and quadrupole couplings", "method": {"name": "r²SCAN", "program": "dft", "known_error": "In our tests on 74 crystals, 83 quadrupole couplings of various elements lay typically 10% from the measured ones, and within 25% four times in five, though small ones can be far off."}, "notes": ["The gradients are for atoms at rest. Vzz is the tensor's principal value of largest size. A coupling is the size of eQVzz/h, for the isotope's tabulated quadrupole moment Q (Stone, IAEA, INDC(NDS)-0833, 2021). A site's number counts its element's sites in the structure's order.", "The remaining notes are on the crystal's structure and ground state.", "The gap in r²SCAN is typically 20 to 30% too narrow, by our tests."], "caution": "The crystal's structure or ground state is in some doubt; see the notes after the results.", "structure": {"cell": {"a": 3.903, "c": 6.411}, "sites": [["Zn", "1a", 0, 0, 0], ["Zn", "1b", "1/3", "2/3", 0.4775], ["Se", "1a", 0, 0, 0.6166], ["S", "1b", "1/3", "2/3", 0.1136]], "relaxed_in": "r²SCAN", "starting_structure": "a calculated one from the Open Quantum Materials Database"}, "values": {"sites": {"Zn1": {"Vzz_1e21_V_per_m2": 0.51, "asymmetry": 0.0, "Vzz_axis": "along c (towards a neighbouring Se)", "isotope": "67Zn", "quadrupole_coupling_size_MHz": 1.52, "highest_NQR_line_MHz": 0.456}, "Zn2": {"Vzz_1e21_V_per_m2": -0.58, "asymmetry": 0.0, "Vzz_axis": "along c (towards a neighbouring S)", "isotope": "67Zn", "quadrupole_coupling_size_MHz": 1.71, "highest_NQR_line_MHz": 0.513}, "Se": {"Vzz_1e21_V_per_m2": 3.38, "asymmetry": 0.0}, "S": {"Vzz_1e21_V_per_m2": -0.78, "asymmetry": 0.0, "isotope": "33S", "quadrupole_coupling_size_MHz": 1.3, "highest_NQR_line_MHz": 0.651}}}, "ground_state": {"method": "r²SCAN", "program": "dft", "energy_above_hull_meV_per_atom": 16, "magnetic_order": "none"}, "notes_on_the_results": {"notes": ["The remaining notes are on the crystal's structure and ground state.", "Another structure of this formula, one from the Materials Project in space group P-4m2, lies 6 meV per atom below the crystal."]}, "run_times": {"this_property": ["r²SCAN single point with electric field gradients (4 atoms, 450 k-points): 6 s on 4 vCPUs (AMD EPYC)."]}}